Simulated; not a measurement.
{"series": "Guests put into the same voids of amorphous Ta₃₉Al₁₄N₄₇, in which only the guest changes", "guest": "K", "host": "amorphous Ta₃₉Al₁₄N₄₇", "what": "One extra K atom, put in turn into each cell's roomiest void and the roomiest that lies 4.5 Å or more from that, and the lowest way that was found out of the place in which it comes to rest. That can be the site of a host atom, which it has pushed away. These are single hops, often uphill or with neighbours moving too, and not a path across the film.", "method": "Plane-wave PAW DFT in our DFT code, in neutral cells at the host's own lattice, with a Gaussian smearing of 0.1 eV and no vibrational terms. r²SCAN relaxed the atoms to about 0.025 eV/Å, and ran climbing-image elastic bands to 0.06, at the one k-point (¼, ¼, ¼) and without the program's default test that a top has only one unstable direction. Its energies are single points with a search for lower electronic states, on a shifted 2×2×2 mesh, with a smooth cutoff centred on 510 eV, and are extrapolated to no smearing. PBEsol and RPBE have the same structures, scaled to the host's volume in that functional, with no relaxation or search of their own, so a very low barrier can come out negative. They start from r²SCAN's state, or for a foreign guest from V to Ni afresh, with a moment on it.", "search": "The learned potential PET-MAD-S 1.6 let the guest fall, up to six times, to any lower state that it found within 2 Å or behind a barrier under 0.3 eV. It then pulled it in up to 16 directions until it rested in a well 2 Å or more away, and relaxed up to six of those paths. r²SCAN ran up to four of the lowest. From r²SCAN's start, another learned potential then made bands to up to 32 points around the guest, and r²SCAN ran up to three of the lowest. Where r²SCAN met a lower start, both searches proposed again from there, for up to six rounds in all. r²SCAN's lowest band from the last start that moves the guest 1.8 Å or more is given, with any that ends in a well preferred.", "definitions": "The solution energy is the cell's with the guest, less the host's and that of an atom of the guest's element. Where the host relaxed to a lower state once the guest was taken out, that state is the reference (host_settled_by_eV). The barrier is the path's top over its start, and the top over the element is the sum of those two. Any settling of the glass along the path counts in its top and end. An element's reference is its crystal, relaxed in each functional: body-centred cubic K. A rate is (kT/h) exp(−barrier/kT), with that prefactor assumed, for a guest that is already at the start. It ignores the hop back, and so is no rate of diffusion. Neighbours lie within 0.45 Å of the sum of the two covalent radii. Charges and volumes are Bader's, and are null where the program warned of unstable basins at or beside the guest, and for Be, whose charges proved erratic. Moments are Hirshfeld's, and in a host that is otherwise no magnet a small one on the cell alone may be an artefact. atoms_near lists those within 3.6 Å of the guest, by their x, y and z from it in Å. band is at the one k-point, and gives each image's distance of the guest from its start in Å, and its energy in eV. Of the other bands, an unfinished one was usually stopped as too high, so its top is no saddle, and one to no well ends under 0.05 eV below its top. band's_warnings are the program's own codes. estimated_change_at_a_relaxed_volume_eV comes from the pressures and the bulk modulus, and isn't included in any value.", "lab_check": "This missed its check. It rests on three loose measurements of Cu's activation energy, with a mark of 25% on average. The last probably includes the energy of solution, and our mean top over the element is 58% under it. We found no value that we could use for amorphous Ta–N, Ta–Si–N, Ti–Si–N, W–N or a carbide. In 32 scored cases in metallic glasses the same barrier was on average 53% off, and too low in all. So these single hops' barriers and rates shouldn't be taken for those of long-range diffusion. No solution energy was checked.", "known_errors": "Sites differ, so in nitrides and carbides a case's mean solution energy has a standard error of about 0.24 eV (34% of its typical size), and its mean barrier one of 0.23 eV (18%). In other hosts those are 0.16 eV (26%) and 0.18 eV (16%). A missed path leaves a barrier too high, and a missed site leaves a solution energy too high and usually its barrier too low. A settling of the glass that no run exposed counts as binding, and leaves a solution energy too low. The later rounds of the search lowered the first round's top by over 0.1 eV in 161 of 791 voids. In 5% of hops the motion across the top is chiefly the host's, so the barrier of the guest's own step may differ. In 15 cases, a search twice as hard from another seed moved 90 solution energies by a mean of 0.24 eV (31% of their mean size): 22 down and 14 up by over 0.1 eV, and at worst by 2.0. It moved 88 barriers by a mean of 0.29 eV (22% of their mean size): 22 down and 24 up by over 0.1 eV, and at worst by 2.5. It moved those 15 cases' mean barriers by a mean of 0.16 eV (12% of their mean size). Going from the one k-point to the mesh moved 1309 barriers of voids and vacancies by a mean of 0.05 eV (5% of their mean size), and a 3×3×3 mesh then moved 16 voids' barriers by a mean of 0.02 eV (1% of their mean size). VASP's r²SCAN, on the same structures, differed from 23 barriers by a mean of 0.005 eV (0.5% of their mean size). The test of a top's order left 13 voids' barriers unchanged, 12 of them in metallic glasses. Three more, in trial cells of nitrides, gave no comparison, as the repeat found a lower start. No larger cell was tried.", "the_host": {"cells": "3 periodic cells with no surface, chosen from four or five for a low energy and no strong Bragg peak, though so small a cell can be partly ordered or demixed. Learned potentials quenched them from the melt (NEP89, under 1 GPa, at about 500 and 600 K/ps; PET-MAD-S 1.6 at about 200 K/ps), with springs to keep hot anions from pairing. The learned PET-MAD-S 1.6 annealed each briefly and kept whichever of 430 or more local disturbances, swaps of unlike atoms among them, lowered it, and r²SCAN relaxed it to about zero stress. Such a glass can still settle further, and a deposited film can be more porous, less pure or crystalline.", "atoms_in_a_cell": {"Al": 16, "N": 52, "Ta": 44}, "in_r²SCAN_without_spin": {"density_g_cm3": 11.05, "one_cell's_rough_bulk_modulus_GPa": 220, "states_at_the_Fermi_level_per_eV_and_atom": 0.23}}, "over_the_voids": {"solution_energy_eV": {"count": 6, "mean": {"r²SCAN": 2.18, "PBEsol": 1.96, "RPBE": 2.57}, "r²SCAN's_range": [0.33, 3.66], "r²SCAN's_standard_error": 0.56, "methods'_agreement_beyond_0.05_eV": {"on_each_member's_sign": {"agree": 6, "disagree": 0}, "on_each_pair's_order": {"agree": 15, "disagree": 0}}}, "barrier_eV": {"count": 5, "mean": {"PBEsol": 2.99, "RPBE": 2.59}, "r²SCAN's_range": [0.31, 4.98], "r²SCAN's_standard_error": 0.98, "methods'_agreement_beyond_0.05_eV": {"on_each_member's_sign": {"agree": 5, "disagree": 0}, "on_each_pair's_order": {"agree": 9, "disagree": 0, "too_close_to_tell": 1}}}, "top_over_the_element_eV": {"count": 5, "mean": {"r²SCAN": 4.89, "PBEsol": 4.72, "RPBE": 4.96}, "r²SCAN's_range": [1.35, 8.64], "r²SCAN's_standard_error": 1.25, "methods'_agreement_beyond_0.05_eV": {"on_each_member's_sign": {"agree": 5, "disagree": 0}, "on_each_pair's_order": {"agree": 10, "disagree": 0}}}}, "voids": [{"cell": 1, "solution_energy_eV": {"r²SCAN": 3.66, "PBEsol": 3.5, "RPBE": 3.83}, "barrier_eV": {"r²SCAN": 4.98, "PBEsol": 4.85, "RPBE": 4.6}, "top_over_the_element_eV": {"r²SCAN": 8.64, "PBEsol": 8.36, "RPBE": 8.43}, "end_over_start_eV": {"r²SCAN": 4.84, "PBEsol": 4.76, "RPBE": 4.41}, "log10_of_the_hop's_rate_per_s": {"100 °C": {"r²SCAN": -54.4, "PBEsol": -52.7, "RPBE": -49.3, "spread": 5.1}, "400 °C": {"r²SCAN": -24.2, "PBEsol": -23.2, "RPBE": -21.3, "spread": 2.9}}, "in_r²SCAN": {"start's_distance_from_the_void_Å": 1.3, "at_the_start": {"neighbours": {"Al": {"count": 3, "shortest_Å": 2.87, "mean_Å": 3.2}, "N": {"count": 5, "shortest_Å": 2.48, "mean_Å": 2.54}, "Ta": {"count": 10, "shortest_Å": 2.93, "mean_Å": 3.39}}, "charge_e": 0.65, "volume_Å³": 14.1, "moment_μB": 0.0, "atoms_near": "N -1.59 1.90 -0.14; N 1.24 -1.87 -1.09; N 0.43 -1.91 1.57; N 1.60 1.75 0.96; N -0.48 0.23 -2.63; Al -1.83 1.20 -1.85; Ta -0.27 -2.92 -0.10; Ta 0.25 2.94 0.34; Ta 2.46 -1.79 0.74; Ta 0.53 -0.51 3.06; Ta -3.08 0.52 0.53; Al 2.82 1.38 -0.49; Ta 0.13 -1.79 -2.82; N -1.51 -2.52 -1.60; N 2.60 0.72 -2.18; Al 2.70 -1.16 -1.97; N 0.83 3.11 -1.57; N 3.56 -0.06 0.44; Ta -1.61 -2.19 2.34"}, "host_atoms_displaced_over_1_Å_at_the_start": {"N": 2, "Ta": 1}, "rise_in_the_cell's_pressure_on_insertion_GPa": 3.46, "estimated_change_at_a_relaxed_volume_eV": {"solution_energy": -0.21, "barrier": -0.17}, "at_the_top": {"neighbours": {"Al": {"count": 4, "shortest_Å": 2.57, "mean_Å": 3.36}, "N": {"count": 6, "shortest_Å": 2.43, "mean_Å": 2.68}, "Ta": {"count": 10, "shortest_Å": 2.64, "mean_Å": 3.4}}, "charge_e": null, "moment_μB": 0.0, "atoms_near": "N 1.46 1.64 1.05; N -1.46 -1.95 -0.17; N -2.16 0.81 1.10; Al 1.65 1.80 -0.80; Ta 1.00 0.06 2.44; Ta -1.43 0.44 -2.21; N 0.36 1.64 -2.20; N 2.42 0.14 -1.38; Ta -0.16 -2.44 -1.75; Ta -0.28 -2.81 1.22; N 1.33 -2.77 -0.37; Ta -2.76 -0.99 1.20; Ta 1.31 -0.06 -3.21; N -2.24 2.34 -1.35; Al 0.41 3.32 1.25"}, "moving_most_across_the_top": "N, 5.9 Å from the guest", "at_the_end": {"neighbours": {"Al": {"count": 4, "shortest_Å": 2.57, "mean_Å": 3.22}, "N": {"count": 5, "shortest_Å": 2.44, "mean_Å": 2.59}, "Ta": {"count": 9, "shortest_Å": 2.61, "mean_Å": 3.34}}, "charge_e": null, "moment_μB": 0.0}, "jump_Å": 3.43, "neighbours_left_behind": 12, "other_atoms_that_moved_over_1_Å": ["Ta 1.3", "Ta 1.2", "N 1.1", "Al 1.0"], "band": [[0.0, 0.0], [0.1, 0.2], [0.3, 0.71], [0.6, 1.66], [1.4, 3.0], [2.1, 3.57], [2.4, 3.95], [2.6, 4.7], [3.0, 4.78], [3.2, 4.88], [3.4, 4.77]], "moved_with_spin": false, "rise_in_the_cell's_pressure_from_start_to_top_GPa": 1.12}}, {"cell": 1, "no_barrier": "The guest was still finding lower places when its search ended. That sets no bound on its barrier.", "solution_energy_eV": {"r²SCAN": 3.5, "PBEsol": 3.08, "RPBE": 3.57}, "in_r²SCAN": {"start's_distance_from_the_void_Å": 2.4, "at_the_start": {"neighbours": {"Al": {"count": 6, "shortest_Å": 2.68, "mean_Å": 2.97}, "N": {"count": 6, "shortest_Å": 2.54, "mean_Å": 2.74}, "Ta": {"count": 6, "shortest_Å": 3.03, "mean_Å": 3.63}}, "charge_e": null, "moment_μB": 0.0, "atoms_near": "N -2.23 0.15 -1.20; N 0.74 0.16 2.48; Al -1.09 -0.93 -2.27; N -0.50 2.58 0.66; N -1.98 -0.65 1.76; Al -0.36 -1.35 2.38; N -0.07 2.01 -2.09; N -0.09 -2.44 -1.71; Al -2.95 0.33 0.50; Al 0.85 2.80 -0.71; Ta 2.87 -0.02 -0.96; Al 2.52 0.13 1.81; Al -1.88 1.78 -1.96; Ta 0.78 2.39 2.11; N 0.60 -2.86 1.73; N 2.45 -2.05 -1.35; Ta 1.06 -3.37 -0.21"}, "host_atoms_displaced_over_1_Å_at_the_start": {"Al": 2, "N": 3, "Ta": 1}, "rise_in_the_cell's_pressure_on_insertion_GPa": 3.58, "estimated_change_at_a_relaxed_volume_eV": {"solution_energy": -0.23}}}, {"cell": 2, "solution_energy_eV": {"r²SCAN": 1.47, "PBEsol": 1.25, "RPBE": 1.97}, "barrier_eV": {"r²SCAN": 3.6, "PBEsol": 4.04, "RPBE": 2.9}, "top_over_the_element_eV": {"r²SCAN": 5.07, "PBEsol": 5.29, "RPBE": 4.87}, "end_over_start_eV": {"r²SCAN": 2.71, "PBEsol": 2.74, "RPBE": 2.4}, "log10_of_the_hop's_rate_per_s": {"100 °C": {"r²SCAN": -35.8, "PBEsol": -41.7, "RPBE": -26.3, "spread": 15.4}, "400 °C": {"r²SCAN": -13.8, "PBEsol": -17.1, "RPBE": -8.6, "spread": 8.5}}, "in_r²SCAN": {"start's_distance_from_the_void_Å": 0.5, "at_the_start": {"neighbours": {"Al": {"count": 4, "shortest_Å": 2.76, "mean_Å": 3.14}, "N": {"count": 7, "shortest_Å": 2.49, "mean_Å": 2.65}, "Ta": {"count": 9, "shortest_Å": 2.83, "mean_Å": 3.38}}, "charge_e": 0.65, "volume_Å³": 13.4, "moment_μB": 0.0, "atoms_near": "N 2.20 -0.41 1.08; N 0.16 2.20 -1.28; N -0.73 -0.95 2.28; N -0.18 -2.12 -1.48; N -2.35 -0.80 -0.99; N -2.12 1.63 -0.07; Al -0.65 2.64 0.46; Ta 1.63 -2.24 -0.57; Ta -2.63 -0.34 1.03; N 0.11 2.07 2.13; Al -1.62 1.70 -1.88; Ta 3.08 0.43 -0.80; Al -0.72 0.66 3.17; Ta 1.13 0.98 -3.03; N 2.51 2.26 0.69; Ta 1.45 -1.45 2.79; Al 1.84 2.81 -0.90; Ta -1.56 -1.36 -2.86; N 1.04 -3.16 1.25; Ta 2.14 1.22 2.57; N -1.06 0.68 -3.36"}, "host_atoms_displaced_over_1_Å_at_the_start": {}, "rise_in_the_cell's_pressure_on_insertion_GPa": 1.74, "estimated_change_at_a_relaxed_volume_eV": {"solution_energy": -0.03, "barrier": -0.71}, "at_the_top": {"neighbours": {"Al": {"count": 2, "shortest_Å": 3.43, "mean_Å": 3.44}, "N": {"count": 7, "shortest_Å": 2.31, "mean_Å": 2.75}, "Ta": {"count": 9, "shortest_Å": 2.55, "mean_Å": 3.33}}, "charge_e": 0.66, "volume_Å³": 14.4, "moment_μB": 0.0, "atoms_near": "N -1.22 -1.81 0.75; N 1.19 2.01 -0.17; Ta -0.46 -0.21 -2.50; N 1.58 -0.08 -2.08; Ta -0.84 0.28 2.74; N 2.80 -0.63 0.48; N -2.44 0.85 1.35; N -0.16 -2.22 -2.04; N -2.34 -0.69 -2.01; Ta 1.76 1.94 -2.03; Ta 2.12 -0.36 2.56; Ta 3.02 1.43 0.43; Ta 0.62 2.92 1.63; Al 3.00 -0.97 -1.36; Al -0.37 -2.73 2.07; Ta -3.01 -1.14 1.42; Ta -1.48 -3.21 -0.65"}, "moving_most_across_the_top": "the guest", "at_the_end": {"neighbours": {"Al": {"count": 3, "shortest_Å": 2.57, "mean_Å": 2.89}, "N": {"count": 6, "shortest_Å": 2.33, "mean_Å": 2.53}, "Ta": {"count": 9, "shortest_Å": 2.79, "mean_Å": 3.29}}, "charge_e": 0.6, "volume_Å³": 12.8, "moment_μB": 0.0}, "jump_Å": 4.05, "neighbours_left_behind": 16, "other_atoms_that_moved_over_1_Å": ["Ta 1.1"], "band": [[0.0, 0.0], [0.2, 0.5], [0.4, 2.16], [1.2, 2.83], [2.6, 3.64], [3.4, 3.4], [3.7, 3.47], [4.1, 2.82], [4.0, 2.58], [4.0, 2.57], [4.0, 2.64]], "band's_warnings": ["neb_end_point"], "other_bands'_tops_eV": ["4.43 (unfinished)", "4.80 (unfinished)", "5.93 (unfinished)"], "moved_with_spin": false, "rise_in_the_cell's_pressure_from_start_to_top_GPa": 4.83}}, {"cell": 2, "solution_energy_eV": {"r²SCAN": 2.91, "PBEsol": 2.63, "RPBE": 3.35}, "barrier_eV": {"r²SCAN": 0.31, "PBEsol": 0.37, "RPBE": 0.13}, "top_over_the_element_eV": {"r²SCAN": 3.21, "PBEsol": 3.0, "RPBE": 3.48}, "end_over_start_eV": {"r²SCAN": -0.02, "PBEsol": -0.03, "RPBE": -0.13}, "log10_of_the_hop's_rate_per_s": {"100 °C": {"r²SCAN": 8.7, "PBEsol": 7.9, "RPBE": 11.2, "spread": 3.3}, "400 °C": {"r²SCAN": 10.9, "PBEsol": 10.4, "RPBE": 12.2, "spread": 1.8}}, "in_r²SCAN": {"start's_distance_from_the_void_Å": 0.2, "at_the_start": {"neighbours": {"Al": {"count": 3, "shortest_Å": 2.73, "mean_Å": 2.75}, "N": {"count": 8, "shortest_Å": 2.46, "mean_Å": 2.62}, "Ta": {"count": 7, "shortest_Å": 2.66, "mean_Å": 3.36}}, "charge_e": 0.65, "volume_Å³": 12.8, "moment_μB": 0.0, "atoms_near": "N 0.05 -2.44 0.29; N 2.45 -0.01 0.39; N -0.57 1.97 -1.47; N 0.91 2.13 1.05; N -2.42 -0.59 -0.61; N -0.61 -0.63 2.42; Ta 1.74 1.71 -1.04; Al -1.25 -2.01 -1.34; Al 1.85 -1.87 0.75; Al -2.30 1.27 -0.95; N -2.15 1.44 1.06; Ta -2.45 -0.55 1.49; N -0.32 -1.06 -2.76; Ta -0.31 1.59 2.65; Ta -0.35 0.99 -3.18"}, "host_atoms_displaced_over_1_Å_at_the_start": {}, "rise_in_the_cell's_pressure_on_insertion_GPa": 1.39, "estimated_change_at_a_relaxed_volume_eV": {"solution_energy": -0.02, "barrier": -0.08}, "at_the_top": {"neighbours": {"Al": {"count": 3, "shortest_Å": 2.56, "mean_Å": 2.85}, "N": {"count": 7, "shortest_Å": 2.43, "mean_Å": 2.77}, "Ta": {"count": 11, "shortest_Å": 2.72, "mean_Å": 3.7}}, "charge_e": 0.67, "volume_Å³": 14.6, "moment_μB": 0.0}, "moving_most_across_the_top": "the guest", "at_the_end": {"neighbours": {"Al": {"count": 3, "shortest_Å": 2.52, "mean_Å": 2.88}, "N": {"count": 6, "shortest_Å": 2.31, "mean_Å": 2.55}, "Ta": {"count": 7, "shortest_Å": 2.93, "mean_Å": 3.18}}, "charge_e": null, "moment_μB": 0.0}, "jump_Å": 2.26, "neighbours_left_behind": 11, "other_atoms_that_moved_over_1_Å": [], "band": [[0.0, 0.0], [0.1, 0.03], [0.6, 0.14], [1.2, 0.29], [1.9, 0.09], [2.2, -0.01], [2.3, 0.0]], "band's_warnings": ["neb_end_point"], "other_bands'_tops_eV": ["0.29", "0.73 (unfinished)", "3.28 (unfinished)"], "proposed_paths_that_gave_no_band": 1, "moved_with_spin": false, "rise_in_the_cell's_pressure_from_start_to_top_GPa": 1.29}}, {"cell": 3, "solution_energy_eV": {"r²SCAN": 0.33, "PBEsol": 0.24, "RPBE": 0.83}, "barrier_eV": {"r²SCAN": 1.02, "PBEsol": 1.07, "RPBE": 0.88}, "top_over_the_element_eV": {"r²SCAN": 1.35, "PBEsol": 1.31, "RPBE": 1.7}, "end_over_start_eV": {"r²SCAN": 0.8, "PBEsol": 0.79, "RPBE": 0.6}, "log10_of_the_hop's_rate_per_s": {"100 °C": {"r²SCAN": -0.9, "PBEsol": -1.5, "RPBE": 1.1, "spread": 2.6}, "400 °C": {"r²SCAN": 5.5, "PBEsol": 5.1, "RPBE": 6.6, "spread": 1.5}}, "host_settled_by_eV": {"r²SCAN": 0.14}, "in_r²SCAN": {"start's_distance_from_the_void_Å": 0.4, "at_the_start": {"neighbours": {"Al": {"count": 2, "shortest_Å": 3.36, "mean_Å": 3.43}, "N": {"count": 8, "shortest_Å": 2.54, "mean_Å": 2.77}, "Ta": {"count": 10, "shortest_Å": 3.04, "mean_Å": 3.36}}, "charge_e": 0.71, "volume_Å³": 14.9, "moment_μB": 0.0, "atoms_near": "N 2.02 1.12 1.06; N -1.93 -0.59 1.68; N -2.12 -0.07 -1.73; N 1.38 1.00 -2.15; N 1.26 -1.95 1.48; N -1.11 -2.58 -0.05; N -0.92 2.22 1.74; N 0.15 -1.48 -2.61; Ta -0.11 -1.09 2.83; Ta -0.53 0.56 -3.00; Ta 2.88 1.01 -0.75; Ta -1.53 -2.11 -1.80; Ta -3.28 0.28 -0.02; Al 0.40 -3.29 0.54; Ta 0.81 2.92 -1.48; Ta 0.91 2.04 2.67; Ta 2.81 -0.65 1.95; Al -2.57 -2.18 0.94; N -1.03 2.42 -2.39"}, "host_atoms_displaced_over_1_Å_at_the_start": {"Al": 4, "N": 4, "Ta": 9}, "rise_in_the_cell's_pressure_on_insertion_GPa": 0.79, "estimated_change_at_a_relaxed_volume_eV": {"solution_energy": -0.11, "barrier": -0.26}, "at_the_top": {"neighbours": {"Al": {"count": 1, "shortest_Å": 3.02, "mean_Å": 3.02}, "N": {"count": 6, "shortest_Å": 2.53, "mean_Å": 2.77}, "Ta": {"count": 11, "shortest_Å": 2.97, "mean_Å": 3.47}}, "charge_e": null, "moment_μB": 0.0, "atoms_near": "N 0.04 -1.07 2.30; N -2.11 -1.39 0.46; N -0.99 -0.30 -2.37; N 0.99 2.31 1.32; N 0.41 2.18 -1.92; Ta 1.88 2.25 -0.47; Al -0.99 -2.46 1.44; Ta -2.60 -0.88 -1.30; Ta 1.83 0.56 2.46; N -0.07 -3.16 -0.01; Ta -1.31 0.31 2.90; Ta 0.87 0.42 -3.05; Ta 3.32 -0.01 -0.74; Ta -1.53 1.74 -2.65; N -3.09 1.18 -1.37"}, "moving_most_across_the_top": "the guest", "at_the_end": {"neighbours": {"Al": {"count": 1, "shortest_Å": 2.89, "mean_Å": 2.89}, "N": {"count": 4, "shortest_Å": 2.53, "mean_Å": 2.64}, "Ta": {"count": 12, "shortest_Å": 3.12, "mean_Å": 3.48}}, "charge_e": null, "moment_μB": 0.0}, "jump_Å": 2.37, "neighbours_left_behind": 10, "other_atoms_that_moved_over_1_Å": ["N 1.1", "Al 1.0"], "band": [[0.0, 0.0], [0.2, 0.08], [0.4, 0.42], [0.7, 0.71], [1.6, 0.98], [2.2, 0.86], [2.4, 0.77]], "moved_with_spin": false, "rise_in_the_cell's_pressure_from_start_to_top_GPa": 1.44}}, {"cell": 3, "solution_energy_eV": {"r²SCAN": 1.23, "PBEsol": 1.07, "RPBE": 1.85}, "barrier_eV": {"PBEsol": 4.59, "RPBE": 4.45}, "top_over_the_element_eV": {"PBEsol": 5.66, "RPBE": 6.3}, "end_over_start_eV": {"PBEsol": 1.77, "RPBE": 1.89}, "log10_of_the_hop's_rate_per_s": {"100 °C": {"r²SCAN": -54.0, "PBEsol": -49.1, "RPBE": -47.3, "spread": 6.7}, "400 °C": {"r²SCAN": -23.9, "PBEsol": -21.2, "RPBE": -20.2, "spread": 3.7}}, "in_r²SCAN": {"start's_distance_from_the_void_Å": 1.0, "at_the_start": {"neighbours": {"Al": {"count": 4, "shortest_Å": 2.77, "mean_Å": 3.15}, "N": {"count": 7, "shortest_Å": 2.46, "mean_Å": 2.73}, "Ta": {"count": 11, "shortest_Å": 2.91, "mean_Å": 3.56}}, "charge_e": null, "moment_μB": 0.0, "atoms_near": "N 0.73 1.26 -1.98; N 0.25 -1.84 1.77; N -2.19 0.33 1.52; N -0.63 2.68 0.14; Al -1.14 1.93 -1.62; N 1.35 0.56 2.38; N -2.36 0.55 -1.45; Ta -0.63 -0.14 2.83; N 3.01 0.03 0.06; Ta 2.33 -1.19 1.63; Ta 0.78 -0.73 -2.94; Al -0.50 -2.65 -1.77; Al 1.25 -3.05 -0.07; Al -2.03 2.18 1.47; Ta 2.84 1.16 -1.67; Ta -3.50 -0.48 0.17"}, "host_atoms_displaced_over_1_Å_at_the_start": {"Al": 2}, "rise_in_the_cell's_pressure_on_insertion_GPa": 1.21, "estimated_change_at_a_relaxed_volume_eV": {"solution_energy": -0.03, "barrier": -0.1}, "at_the_top": {"neighbours": {"Al": {"count": 3, "shortest_Å": 2.74, "mean_Å": 3.17}, "N": {"count": 6, "shortest_Å": 2.65, "mean_Å": 2.76}, "Ta": {"count": 6, "shortest_Å": 2.67, "mean_Å": 3.2}}, "charge_e": 0.64, "volume_Å³": 15.2, "moment_μB": 0.0, "atoms_near": "N 2.56 -0.51 0.45; Ta -0.81 -2.31 1.06; N -2.36 0.99 0.86; N -2.37 -0.76 -1.06; Ta 0.48 2.54 -0.85; N 0.18 -1.23 2.42; Al -2.29 1.08 -1.06; N -0.79 1.51 -2.24; N 0.24 -2.86 -0.66; Al 1.98 -1.28 2.02; Ta 2.85 0.67 -1.15; N 2.29 2.27 0.09; Ta 2.33 -2.25 -0.73; N -0.12 3.19 1.10"}, "moving_most_across_the_top": "the guest", "at_the_end": {"neighbours": {"Al": {"count": 2, "shortest_Å": 2.68, "mean_Å": 3.06}, "N": {"count": 8, "shortest_Å": 2.47, "mean_Å": 2.73}, "Ta": {"count": 9, "shortest_Å": 2.89, "mean_Å": 3.31}}, "charge_e": 0.67, "volume_Å³": 13.7, "moment_μB": 0.0}, "jump_Å": 5.19, "neighbours_left_behind": 18, "other_atoms_that_moved_over_1_Å": ["N 1.4"], "band": [[0.0, 0.0], [0.1, 1.11], [0.0, 1.56], [0.4, 2.83], [2.7, 4.87], [4.8, 3.34], [4.9, 3.21], [4.9, 3.07], [5.0, 3.42], [5.2, 2.31], [5.2, 2.02]], "band's_warnings": ["neb_end_point"], "other_bands'_tops_eV": ["5.78 (unfinished)", "5.98 (unfinished)", "6.04 (unfinished)", "6.49 (unfinished)"], "moved_with_spin": false, "rise_in_the_cell's_pressure_from_start_to_top_GPa": 1.37}}], "run_times": ["a search for paths on the learned potential PET-MAD-S 1.6 (113 atoms): 2,867 s on 16 vCPUs (Intel Xeon).", "r²SCAN relaxations and elastic bands in our DFT code, for a guest in a void, 17 runs (112 to 113 atoms): 20 to 123 s each on one H100.", "searches for saddles and their ends with a learned potential, and not DFT, 9 runs (113 atoms): 14 to 100 s each on one shared H100.", "searches for lower electronic states, and single points in r²SCAN, PBEsol and RPBE, in our DFT code, 7 runs (112 to 113 atoms): 41 to 121 s each on one H100.", "a search for paths on the learned potential PET-MAD-S 1.6, 4 runs (113 atoms): 2,146 to 2,552 s each on 4 vCPUs (AMD EPYC).", "r²SCAN relaxation of an element's crystal in our DFT code (1 atoms): 8 s on 8 vCPUs (AMD EPYC).", "PBEsol relaxation of an element's crystal in our DFT code (1 atoms): 7 s on 8 vCPUs (AMD EPYC).", "RPBE relaxation of an element's crystal in our DFT code (1 atoms): 8 s on 8 vCPUs (AMD EPYC).", "searches for lower electronic states, and single points in r²SCAN, PBEsol and RPBE, in our DFT code, 3 runs (112 atoms): 40 to 44 s each on one H200."]}